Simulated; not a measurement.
{"molecule": "LaCl2(SMe)", "what": "The cross section and rate for the ionisation of dichloro(methanethiolato)lanthanum by electrons, with its polarisability, in the gas", "formula": "CH3Cl2LaS", "ligands": {"SMe": "methanethiolato"}, "about": "Each species is calculated as one molecule in vacuum, in its lowest form found. Molecules are chosen to fill series, and some have never been made.", "note": "LaCl2(SMe) has 1 further La–H contact at a bonding distance (2.73 Å).", "series": ["The ions of MCl2(SMe), in the gas", "The ions of LaCl2X, in the gas", "The ions of LaCl₃₋ₙ(SMe)ₙ, in the gas"], "method": {"structure": "The lowest form found of the neutral, a singlet, from starts that the learned potential OrbMol-v2 proposed. It was relaxed in ωB97X-D3(BJ), in PySCF.", "cross_section": "The binary-encounter-Bethe (BEB) model of Kim and Rudd (Phys. Rev. A 50, 3954), a formula with no fitted constant, on the binding and kinetic energies of Hartree–Fock orbitals from PySCF 2.15.1. Those are in def2-TZVP. The level with the largest share (96%) of the orbital that ωB97X-D3(BJ)'s ion lacks is moved to ωB97M-V's vertical ionisation energy, as is any that lies above that, and the others keep Hartree–Fock's energies, which are often too deep. The rates depend strongly on those levels, so they're rougher than the peak. It's the total over all the ions that a collision gives, but leaves out excitation followed by autoionisation. Orbitals of like energies are listed together. Atoms beyond Ne have that basis uncontracted, and SBKJC core potentials, after Huo and Kim (Chem. Phys. Lett. 319, 576). Ionisation from those cores is left out.", "on_G₀W₀'s_levels": "The same sum, on ωB97X-D3(BJ)'s orbitals in that basis, with their binding energies from PySCF's G₀W₀ (density-fitted, by analytic continuation), and with no level moved. Each estimates a band of the photoelectron spectrum, without spin–orbit coupling, though beyond about 20 eV a real band often breaks up into satellites. Levels that DFT puts deeper than 40 eV only keep DFT's energies, and are marked so. A level's make-up is Löwdin's, in the free atoms' orbitals.", "dipole_and_polarisability": "ωB97M-V without its VV10 term, in PySCF, with all electrons in x2c-TZVPPall and diffuse functions. The polarisability is the electronic part alone, from the dipole in small static fields."}, "checks_against_measurements": ["On 1 measured peak cross section of a transition metal's compound, BEB on Hartree–Fock's levels is off by 0.30 Å² (2.0%), but that is too few to judge. BEB on G₀W₀'s levels is off by 9.7%.", "The rates, and the cross sections away from the peak, aren't checked.", "On 23 measured first photoelectron bands of transition metals' compounds (mostly closed shells), G₀W₀ is off by a mean of 0.25 eV (2.6%) and at most 0.7 eV, which passes the limit of 5% that was set beforehand. Their deeper levels aren't checked.", "On 16 measured polarisabilities (of hydrides, halides, three metallocenes and OsO4), ωB97M-V is off by a mean of 0.31 Å³ (3.6%), which passes the limit of 6% that was set beforehand, as do its trends. It had no case like this one, so this counts as unchecked."], "vertical_ionisation_energy_eV": {"ωB97M-V": 9.2, "PBE0-D3(BJ)": 9.11, "r²SCAN-D4": 9.0, "B2GP-PLYP-D3(BJ)": 9.17, "CCSD(T)": 9.27}, "Hartree–Fock_orbitals_[binding_eV,kinetic_eV,electrons]": [[9.7, 18.6, 2, "moved to the ionisation energy"], [10.1, 22.2, 2], [12.0, 22.5, 4], [12.3, 21.4, 4], [12.5, 23.9, 2], [12.9, 23.4, 2], [13.5, 24.0, 2], [16.5, 25.2, 4], [22.7, 21.0, 2], [26.8, 21.5, 2], [27.3, 24.9, 2], [28.2, 19.7, 2], [29.3, 24.4, 2], [30.4, 18.6, 4], [50.0, 17.0, 2], [306.8, 436.0, 2]], "BEB_cross_section_Å²": {"10 eV": 0.175, "12 eV": 0.918, "15 eV": 3.59, "20 eV": 7.88, "30 eV": 13.1, "50 eV": 17.2, "70 eV": 17.8, "100 eV": 16.9, "200 eV": 13.0, "500 eV": 7.38, "1000 eV": 4.42}, "its_peak": {"eV": 67, "Å²": 17.8}, "BEB_rate_coefficient_for_Maxwellian_electrons_m³_per_s": {"kT = 2 eV": {"value": 5.9e-16, "with_the_methods'_highest_and_lowest_ionisation_energies": [5.8e-16, 6.3e-16]}, "kT = 3 eV": {"value": 4.6e-15, "with_the_methods'_highest_and_lowest_ionisation_energies": [4.5e-15, 4.8e-15]}, "kT = 5 eV": {"value": 2.8e-14, "with_the_methods'_highest_and_lowest_ionisation_energies": [2.8e-14, 2.9e-14]}, "kT = 10 eV": {"value": 1.4e-13, "with_the_methods'_highest_and_lowest_ionisation_energies": [1.4e-13, 1.4e-13]}}, "on_G₀W₀'s_levels": {"G₀W₀_levels_[binding_eV,kinetic_eV,electrons,make-up]": [[9.3, 19.2, 2, "81% S 3p"], [9.6, 22.7, 2, "73% S 3p"], [11.3, 22.7, 4, "96% Cl 3p"], [11.5, 21.6, 4, "86% Cl 3p"], [11.7, 24.0, 2, "83% Cl 3p"], [12.0, 23.3, 2, "85% Cl 3p"], [12.8, 24.5, 2, "45% S 3p, 30% C 2p"], [15.4, 25.4, 4, "57% C 2p, 32% H 1s"], [19.8, 22.0, 2, "47% S 3s"], [23.1, 19.2, 2, "74% Cl 3s"], [23.6, 22.5, 2, "47% Cl 3s"], [24.1, 20.8, 2, "39% Cl 3s, 21% C 2s"], [27.0, 24.5, 2, "99% La 5p"], [27.1, 20.7, 4, "80% La 5p"], [45.2, 17.2, 2, "98% La 5s", "DFT's"], [280.8, 435.6, 2, "99% C 1s", "DFT's"]], "BEB_cross_section_Å²": {"10 eV": 0.212, "12 eV": 1.32, "15 eV": 4.56, "20 eV": 9.31, "30 eV": 15.2, "50 eV": 19.5, "70 eV": 19.9, "100 eV": 18.8, "200 eV": 14.3, "500 eV": 8.06, "1000 eV": 4.8}, "its_peak": {"eV": 64, "Å²": 20.0}, "BEB_rate_coefficient_for_Maxwellian_electrons_m³_per_s": {"kT = 2 eV": 7.5e-16, "kT = 3 eV": 5.7e-15, "kT = 5 eV": 3.4e-14, "kT = 10 eV": 1.6e-13}, "agreement": "Its first level, at 9.33 eV, is 1% above ωB97M-V's vertical ionisation energy. Its peak is 12% above that on Hartree–Fock's levels, and its rate at kT = 3 eV is 25% above theirs."}, "in_ωB97M-V": {"dipole_moment_D": 2.09, "mean_polarisability_Å³": 16.2}, "atoms_in_ωB97X-D3(BJ)_Å": "La 0.000 0.000 0.000; Cl -1.891 -1.744 -0.383; Cl -0.575 2.441 0.757; C 2.975 1.038 -0.235; S 2.458 -0.636 -0.742; H 2.164 1.662 0.173; H 3.381 1.574 -1.093; H 3.742 0.969 0.535", "run_times": ["ωB97X-D3(BJ) relaxations of a neutral species, with its vibrations, and its single points in four functionals and with spin–orbit coupling, and its ions at that structure, its Hartree–Fock orbitals and its dipole in small fields, in PySCF (8 atoms): 604 s on 8 vCPUs (Intel Xeon).", "ωB97X-D3(BJ) single points of a neutral and its cation, with the neutral's Hartree–Fock orbitals and G0W0 levels, in PySCF (8 atoms): 88 s on 4 vCPUs (Intel Xeon)."]}